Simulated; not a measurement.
{"film": "amorphous Ga–Zn oxide (Ga:Zn = 1:5)", "defect": "one added H", "method": "Plane-wave PAW DFT in VASP 6.6.1, with the potentials In_d, Ga_d_GW, Zn, O and H, at 450 eV, in a periodic amorphous cell of about 72 metal atoms, made self-consistent at the one k-point (¼, ¼, ¼). Each run begins with a rough one in PBEsol, which in a charged cell gives a BRMIX warning, as it starts from neutral atoms. Every run is a single point at a structure that r²SCAN relaxed in our DFT code, in a cell that a learned potential had quenched. A defect's structure is a minimum from a search about one site. It needn't be the lowest there, nor its charge the stable one. The cell has one defect for about 100 O, and a uniform background cancels any charge. Its O are matched to the perfect film's by the least movement, which also names any vacant site, and a distance from the defect is from the nearest of that site and its H. r²SCAN and LAK are meta-GGAs, and HSE06 is a screened hybrid. A quadrupole coupling, as NMR sees it, is C_Q = eQV_zz/h, where V_zz is the largest principal value in size of the electric field gradient at the nucleus, with the atoms at rest and no spin. η is that tensor's asymmetry, from 0 to 1, and near 1 the sign of C_Q means little. Q is 2.85783 for ²H, −25.58 for ¹⁷O, 772 for ¹¹⁵In, 107 for ⁷¹Ga and 122 for ⁶⁷Zn, in mb (Pyykkö, Mol. Phys. 116, 1328, 2018), the last good to 8%. The cores are frozen, so their polarisation is left out. The atoms described are any H, any hydroxyl's O, the nearest metal to any H on metal and, where electrons are trapped, the nearby metal or pair of metals whose spheres gain most s electrons in r²SCAN. Beside an H, those must also match the metals that hold the electrons in our DFT code. If that leaves no O or no metal, the most changed one is added, which is that within 4 Å whose 1s level the defect moves most, up or down. In, Ga and Zn count as bonded to O within 2.65, 2.35 and 2.5 Å, and to H within 2.45, 2.2 and 2.25, and H to O within 1.3.", "film's_making": "The film is modelled by 7 cubic, periodic and stoichiometric cells of 150 atoms, with no surface and no hydrogen of their own. A learned potential cooled each from a melt, at 30 K/ps from 1,900 to 700 K, at no pressure. Most compositions were cooled more slowly, but those like this one then tend to crystallise. 1 more of this film's cells was dropped for beginning to crystallise. r²SCAN relaxed the cells to zero pressure, though a cube keeps a shear stress of about 1 GPa, and aged them: it put a vacancy (neutral, and +2) or a proton at each O, or a hydride beside each metal atom, relaxed, undid that and relaxed again, and kept any form that was over 0.04 eV lower with no O–O or metal–metal bond. A wider search can still find lower ones. A sputtered or ALD film isn't made so, and its structure may differ.", "known_errors": "Against PySCF's r²SCAN with all electrons in 11 small molecules, the gradients at In, Ga and Zn were on average 10 to 12% too small with the usual potentials, and 2 to 4% with semicore ones, which free the next s and p shells. With either they were about 4% too small at O, and 3% too large at H. In four cells of amorphous InGaZnO₄, semicore potentials raised In's by 10%, Ga's by 9% and Zn's by 4%. No value here is corrected for that. In five defects' cells with the usual potentials, a cutoff of 600 eV or four k-points moved an element's in r²SCAN by under 1% on average. No larger cell was tried, and no second code has repeated a film.", "lab_check": "Against seven measured couplings of Zn, Ga and O in crystalline oxides and hydroxides, r²SCAN's median miss was 20%, which misses our bar of 15%, LAK's 20% and HSE06's 18%. r²SCAN's were 20 to 26% too small at three Ga, 43% at the one Zn, and up to 17% too large at three O. With semicore potentials, which we tried afterwards, its median miss was 18%. We found none at In or H, or in a film.", "series": "Quadrupole couplings: added H atoms in amorphous Ga–Zn oxide (Ga:Zn = 1:5)", "cell": {"name": "cell 3, site 146", "atoms_with_no_defect": "Ga12 Zn60 O78", "side_Å": 12.41, "film's_density_g/cm³": 5.27}, "charge": "+1", "hydrogen_is": "a hydroxyl", "atoms_within_4_Å_of_the_defect_or_described_below,_by_their_numbers_in_this_cell,_xyz_in_Å": "H 150: 0.00 0.00 0.00; O 146: 0.53 0.81 -0.12; O 145: -1.36 -1.74 0.15; Zn 67: 2.40 0.11 -0.40; Zn 27: -0.07 1.41 -1.99; Zn 66: 0.00 2.06 1.43; Zn 25: 0.24 -2.52 -0.54; O 104: 1.66 -1.48 -1.40; Zn 42: -1.62 -1.15 1.96; O 100: -1.64 0.31 -2.25; Zn 50: -2.64 -0.75 -0.95; O 147: -1.43 0.63 2.64; O 101: 3.06 -0.59 1.32; O 105: 1.12 1.44 2.88; O 133: 0.29 -1.65 3.04; Zn 28: 1.95 -1.95 2.17; O 93: -1.63 3.06 1.09; Zn 48: 1.49 -0.85 -3.23; O 140: -0.22 3.27 -1.65; O 126: 1.61 -3.37 0.69; O 98: 0.98 1.00 -3.58; Zn 54: 0.00 0.20 3.92; Zn 35: 2.96 1.18 2.34; O 77: 1.48 3.53 0.98", "about_this_form": ["The film doesn't go back once this defect is undone, so its changes include a lasting rearrangement."], "nuclei": [{"nucleus": "²H of atom 150", "is": "a hydroxyl's H", "neighbours_(and_how_many_O_each_metal_has)": "nearest O at 0.975 and 2.21 Å; its O has Zn at 2.02 Å (4 O), Zn at 2.06 Å (5 O), Zn at 2.06 Å (4 O)", "C_Q_MHz": {"r²SCAN": 0.272, "LAK": 0.272, "HSE06": 0.273}, "η": {"r²SCAN": 0.02, "LAK": 0.02, "HSE06": 0.02}}, {"nucleus": "¹⁷O of atom 146", "is": "a hydroxyl's O", "neighbours_(and_how_many_O_each_metal_has)": "Zn at 2.02 Å (4 O), Zn at 2.06 Å (5 O), Zn at 2.06 Å (4 O); H at 0.975 Å", "from_the_defect_Å": 0.97, "in_the_perfect_film": "Ga at 1.95 Å (4 O), Zn at 1.95 Å (4 O), Zn at 1.96 Å (4 O), Zn at 2.02 Å (4 O)", "moved_from_there_Å": 0.66, "in_the_perfect_film_in_r²SCAN": {"C_Q_MHz": -1.43, "η": 0.53}, "C_Q_MHz": {"r²SCAN": -5.96, "LAK": -6.32, "HSE06": -6.03}, "η": {"r²SCAN": 0.17, "LAK": 0.15, "HSE06": 0.18}}, {"nucleus": "⁶⁷Zn of atom 66", "is": "the most changed metal within 4 Å", "neighbours": "O at 1.94, 1.94, 2.06, 2.14 and 2.35 Å; nearest metal Zn at 2.95 Å", "from_the_defect_Å": 2.51, "in_the_perfect_film": "O at 1.96, 1.97, 1.99 and 1.99 Å; nearest metal Zn at 2.83 Å", "moved_from_there_Å": 0.65, "in_the_perfect_film_in_r²SCAN": {"C_Q_MHz": 30.8, "η": 0.16}, "C_Q_MHz": {"r²SCAN": -25.1, "LAK": -25.6, "HSE06": -26.1}, "η": {"r²SCAN": 0.2, "LAK": 0.2, "HSE06": 0.19}}], "other_atoms_within_4_Å": {"columns": "the atom (and its neighbours), its distance from the defect in Å, C_Q in MHz in the perfect film in r²SCAN, the same here in r²SCAN, LAK and HSE06, and η here in r²SCAN", "rows": ["O 145 (Zn4) 2.21 2.83 3.17 2.96 3.30 0.60", "Zn 67 (4 O) 2.44 7.2 16.7 17.1 16.9 0.72", "Zn 27 (4 O) 2.44 19.5 21.9 22.4 22.3 0.63", "Zn 25 (4 O) 2.58 -18.6 -16.7 -16.9 -17.5 0.72", "O 104 (Zn4) 2.62 1.98 2.27 2.10 2.37 0.57", "Zn 42 (4 O, was 5 O) 2.79 22.8 27.4 27.8 27.8 0.89", "O 100 (Zn4) 2.80 2.35 2.17 2.09 2.21 0.39", "Zn 50 (4 O) 2.90 15.5 16.3 16.7 16.8 0.67", "O 147 (Zn4) 3.07 2.15 3.70 3.50 3.74 0.54", "O 101 (Zn4) 3.38 -1.17 -1.14 -1.03 -1.20 0.92", "O 105 (Zn4) 3.41 1.71 -2.05 -2.04 2.06 0.99", "O 133 (GaZn3) 3.47 2.67 2.84 2.65 2.98 0.21", "Zn 28 (4 O) 3.51 -21.5 -22.6 -22.8 -23.5 0.17", "O 93 (Zn4) 3.64 -1.74 1.48 1.44 1.51 0.69", "Zn 48 (4 O) 3.65 -9.3 -10.9 -11.1 -11.2 0.64", "O 140 (GaZn2, was GaZn3) 3.67 -3.42 -4.02 -3.82 -4.15 0.97", "O 126 (Zn4) 3.80 1.93 2.04 2.03 2.03 0.42", "O 98 (Zn4) 3.85 -1.30 -1.67 -1.62 -1.73 0.81", "Zn 54 (4 O) 3.92 -19.3 17.9 18.0 -18.8 0.97", "Zn 35 (4 O) 3.95 39.0 35.3 36.0 35.5 0.60", "O 77 (GaZn2) 3.95 4.69 4.43 4.17 4.58 0.51"]}, "run_times": ["r²SCAN ground state, with core levels and field gradients, in VASP, 2 runs (150 to 151 atoms): 329 to 337 s each on 16 vCPUs (AMD EPYC).", "LAK ground state, with core levels and field gradients, in VASP (151 atoms): 570 s on 16 vCPUs (AMD EPYC).", "HSE06 ground state, with core levels and field gradients, in VASP (151 atoms): 2,147 s on 16 vCPUs (Intel Xeon)."]}